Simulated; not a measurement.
{"formula": "Au3Bi2Sb", "space_group": "Cmcm", "property": "Bader charges", "method": {"name": "r²SCAN+rVV10, with Bader's analysis of the density", "program": "our DFT code", "known_error": "In our tests on over 100 crystals, our DFT code's and VASP's mean charges of an element differed by 0.01 e in the median, and by about 0.3 e at most, in perchlorates, where our DFT code's match a calculation with all the electrons."}, "notes": ["A Bader charge is not an oxidation state: in a salt it's usually smaller, and in an alloy it also counts how the atoms share the space.", "Our own script averages the atoms' charges, and gives any maximum of the density on a bond between two like atoms of a non-metal or metalloid to those atoms.", "Electrons between the atoms, as in an electride, count as an atom's unless the density has a maximum there.", "The values leave out spin–orbit coupling."], "values": {"mean_charges_e": {"Au": -0.51, "Bi": 0.52, "Sb": 0.49}, "mean_basin_volumes_Å3": {"Au": 23.0, "Bi": 26.8, "Sb": 24.4}}, "structure": {"cell": {"a": 13.646, "b": 7.757, "c": 5.558}, "sites": [["Au", "4a", 0, 0, 0], ["Au", "8e", 0.3468, 0, 0], ["Bi", "8g", 0.1723, 0.1607, 0.25], ["Sb", "4c", 0, 0.6761, 0.25]], "relaxed_in": "r²SCAN+rVV10", "starting_structure": "a calculated one from the Alexandria database"}, "ground_state": {"method": "r²SCAN+rVV10", "program": "our DFT code", "energy_above_hull_meV_per_atom": 19, "magnetic_order": "none"}, "run_times": {"this_property": ["Our DFT code, r²SCAN+rVV10 single point with Bader charges (12 atoms, 320 k-points): 18 s on 16 vCPUs (AMD EPYC)."]}}